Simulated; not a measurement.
{"formula": "IrSbTe", "space_group": "P2_13", "property": "Seebeck coefficient against doping and temperature", "of": {"carriers": "electrons"}, "method": {"name": "Boltzmann equation at a constant relaxation time, on r²SCAN's bands with spin–orbit coupling", "program": "The DFT code and BoltzTraP2 26.3.1", "known_error": "In our tests on 18 doped crystals with gaps under 1 eV in r²SCAN, it missed 76 measured coefficients by 24 μV/K in the median, and nine in ten by under 100."}, "notes": ["BoltzTraP2 interpolated the bands from 195 k-points that symmetry leaves distinct, and misses further points near the edges by about 2 meV.", "Each mass is that of one parabolic band with as many electrons and the same conductivity or Seebeck coefficient. Those are of the electrons alone, and count the undoped crystal's own among them.", "While one sign of carrier conducts, the coefficient depends on how the relaxation time changes with energy, and not on its length. The second set of values has scattering in proportion to the density of states, which in doped crystals missed measurements by more, nearly always falling short, and sometimes had the wrong sign.", "Doping only moves the Fermi level in the static crystal's bands, which is crude at 10²¹ per cm³. Phonon drag and polarons are left out, and whether the crystal can be so doped or so heated isn't calculated."], "caution": "Some of these results are doubtful; see the notes after them.", "values": {"net_doping_per_cm3": [1e+18, 1e+19, 1e+20, 1e+21], "seebeck_coefficient_microvolt_per_K": {"300 K": [-469, -275, -114, -47], "600 K": [-575, -380, -199, -103], "900 K": [-150, -447, -275, -151]}, "seebeck_coefficient_with_scattering_by_density_of_states_microvolt_per_K": {"300 K": [-409, -217, -68, -2], "600 K": [-504, -309, -130, -19], "900 K": [-361, -363, -180, -46]}, "conductivity_over_relaxation_time_1e18_per_ohm_m_s": {"300 K": [0.032, 0.31, 2.9, 23], "600 K": [0.028, 0.28, 2.7, 24], "900 K": [0.058, 0.27, 2.6, 24]}, "undoped_seebeck_coefficient_microvolt_per_K": {"600 K": 369, "900 K": 200}, "undoped_seebeck_coefficient_with_scattering_by_density_of_states_microvolt_per_K": {"600 K": -146, "900 K": -162}, "undoped_conductivity_over_relaxation_time_1e18_per_ohm_m_s": {"600 K": 0.0018, "900 K": 0.056}, "undoped_carriers_of_each_sign_per_cm3": {"600 K": 2.1e+16, "900 K": 8.2e+17}, "fermi_level_above_the_conduction_band_bottom_eV": {"300 K": [-0.08, -0.01, 0.08, 0.32], "600 K": [-0.21, -0.09, 0.05, 0.3], "900 K": [-0.35, -0.2, 0.0, 0.27]}, "conductivity_mass_in_electron_masses": {"300 K": [0.89, 0.9, 0.98, 1.2], "600 K": [0.99, 1.0, 1.0, 1.2], "900 K": [1.1, 1.1, 1.1, 1.2]}, "seebeck_mass_in_electron_masses": {"300 K": [0.83, 0.84, 0.91, 1.6], "600 K": [0.95, 0.96, 1.0, 1.9], "900 K": [1.2, 1.2, 1.3, 2.1]}, "highest_power_factor_over_relaxation_time_1e10_W_per_m_K2_s": {"300 K": 5.1, "600 K": 25, "900 K": 54}, "doping_at_that_power_factor_per_cm3": {"300 K": 1e+21, "600 K": 1e+21, "900 K": 1e+21}, "seebeck_coefficient_at_that_power_factor_microvolt_per_K": {"300 K": -47, "600 K": -103, "900 K": -151}, "with_a_coefficient_of_at_least_100_microvolt_per_K": {"highest_power_factor_over_relaxation_time_1e10_W_per_m_K2_s": {"300 K": 3.7}, "doping_at_that_power_factor_per_cm3": {"300 K": 9e+19}, "seebeck_coefficient_at_that_power_factor_microvolt_per_K": {"300 K": -122}}, "gap_of_these_bands_eV": 0.88}, "structure": {"cell": {"a": 6.448}, "sites": [["Ir", "4a", 0.0021, 0.0021, 0.0021], ["Sb", "4a", 0.6268, 0.6268, 0.6268], ["Te", "4a", 0.3749, 0.3749, 0.3749]], "relaxed_in": "r²SCAN", "starting_structure": "a calculated one from the Materials Project"}, "ground_state": {"method": "r²SCAN", "program": "dft", "energy_above_hull_meV_per_atom": 0, "magnetic_order": "none"}, "notes_on_the_results": {"notes": ["The undoped crystal's own electrons and holes change the coefficient by 10 μV/K or more up to 10¹⁹ per cm³ at 900 K, and the second set's often at heavier doping and lower temperature too. Those values hang on the gap, and on giving electrons and holes the same relaxation time. r²SCAN usually makes a gap too narrow. HSE06 gives these bands a gap of 1.22 eV.", "The bands have a gap of 0.88 eV, against a gap of 0.92 eV without spin–orbit coupling.", "Within 0.3 eV of their bottom, the conduction bands have minima at Γ (one valley).", "The undoped values hang on the gap, and the coefficient above all on the assumption that electrons and holes have the same relaxation time. At 600 and 900 K the two sets disagree even in its sign, so the bands alone don't settle it. At 600 K they hold only for a perfect crystal, since a real one's defects can outnumber so few carriers. At 300 K the gap is too wide for the sums to give them.", "The highest power factor is sought among the dopings of 10¹⁷ to 10²¹ per cm³ that give the coefficient the carriers' own sign, and leave the Fermi level within 0.5 eV of the gap. At 300, 600 and 900 K it is still rising at one of those limits. At 300 K its coefficient is under 100 μV/K in size, so the carriers' own conduction of heat would leave a poor thermoelectric.", "The remaining notes are on the crystal's structure and ground state.", "Without spin–orbit coupling, a narrow gap in r²SCAN of a compound of Sb, Te, Hg or Tl can be too wide as well as too narrow."]}, "run_times": {"this_property": ["r²SCAN+SOC single point with band energies, 3 runs (12 atoms, 32 k-points): from 21 s (bands at 15 k-points) to 71 s (bands at 129 k-points) on 16 vCPUs (AMD EPYC), summing to 2.7 min.", "BoltzTraP2, band interpolation and Boltzmann transport (12 atoms, 20 bands, 195 irreducible k-points): 5 s on 4 vCPUs (Intel Xeon).", "BoltzTraP2, band interpolation and search for valleys (12 atoms, 20 bands, 195 irreducible k-points): 2 s on 4 vCPUs (Intel Xeon).", "Together these used 44 vCPU-minutes."]}}